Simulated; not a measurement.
{"formula": "Yb2MgRuO6", "space_group": "R-3", "property": "refractive index and optical absorption", "method": {"name": "r²SCAN by independent particles, moved to HSE06's gap, without excitons, local fields, phonons or spin–orbit coupling", "program": "dft", "known_error": "We have no test on compounds of ytterbium, and in our tests on 54 other crystals with direct gaps over 1.2 eV, it missed the refractive index measured below the gap by 3% on average."}, "notes": ["Spin–orbit coupling, which is left out, splits a partly filled f shell, and may change the gap and this spectrum markedly.", "The onsets share the error of HSE06's gap. In our one test on a magnet of a 4d or 5d metal HSE06's gap was about 2 eV wider than the measured one, and in 44 magnetic insulators of 3d metals it missed by 0.7 eV on average.", "The remaining notes are on the crystal's structure and ground state.", "r²SCAN binds trivalent Yb too weakly, by about 0.6 eV for each Yb atom beyond its usual error, and divalent YbCl₂ by 0.4, in our tests against measurement. It also puts Yb's filled 4f levels too high, which narrows the gap of a compound of divalent Yb or closes it.", "Beside the open 4f shell of trivalent Ce, Eu or Yb, the gap in r²SCAN usually opens at the 4f levels, and was 4 to 8 times too narrow in our tests on five oxides.", "The magnetic orders were compared without spin–orbit coupling, which is strong on Ru, and can change which is lowest.", "r²SCAN can choose the wrong magnetic order, or give one to a crystal that really has none."], "caution": "Some of these results are doubtful; see the notes after them.", "values": {"refractive_index_at_long_wavelengths": 2.73, "electronic_permittivity": 7.87, "refractive_index_at_589_nm": 1.67, "refractive_index_at_589_nm_by_polarisation": {"across c": 2.51, "along c": 0.0}, "birefringence_at_long_wavelengths": 1.359, "birefringence_at_589_nm": 2.548, "abbe_number": null, "onset_of_direct_absorption_at_1_per_μm_eV": 1.89, "onset_above_band_gap_eV": 0.04, "onset_of_direct_absorption_at_10_per_μm_eV": 1.89, "direct_absorption_at_589_nm_per_μm": 0, "efficiency_of_an_ideal_solar_cell_0.5_μm_thick_by_direct_absorption_percent": 23.1}, "structure": {"cell": {"a": 5.522, "c": 13.058}, "sites": [["Yb", "6c", 0, 0, 0.2708], ["Mg", "3a", 0, 0, 0], ["Ru", "3b", 0, 0, 0.5], ["O", "18f", 0.0182, 0.4089, 0.2532]], "relaxed_in": "r²SCAN", "starting_structure": "a calculated one from the Alexandria database"}, "ground_state": {"method": "r²SCAN", "program": "dft", "energy_above_hull_meV_per_atom": 75, "magnetic_order": "antiferromagnetic"}, "notes_on_the_results": {"notes": ["The shift to HSE06's gap, of 1.70 eV, is probably set by d or f levels. It would then be false for the other transitions, and this spectrum far from the real one.", "Every transition is moved up by 1.70 eV, which makes the least direct gap 1.89 eV, as in HSE06. The band gap in HSE06 is 1.85 eV, and without phonons nothing is absorbed between the two.", "The transition across r²SCAN's least direct gap is weak: its Kane energy 2|p|²/m is 0.02 eV, as a mean over polarisations (0.00 across c and 0.07 along c). No transition at that point up to 3.0 eV higher has a mean Kane energy of 1 eV. But absorption is strong just above that gap, so the transition across the least direct gap doesn't describe the edge.", "The polarisations' onsets lie close together: their spread, from where one reaches 1 per μm to where all do, is 0.01 eV.", "Up to 9 eV, the mean ε₂, smoothed by 0.1 eV, has peaks of 31 at 2.0 eV, 3.3 at 3.3 eV, 3.1 at 5.4 eV and 5.6 at 8.0 eV.", "Light of 589 nm lies above the direct gap, so the index there is the real part of a complex one, which we haven't tested and which can change fast with the wavelength. The mean index doesn't rise from 656 nm to 486, where it is 6.10 and 1.69, so it has no Abbe number.", "The mean indices, the absorption, its onsets and the efficiency are from n and k averaged over the three principal polarisations, whose permittivities are the eigenvalues of the complex tensor. The electronic permittivity is the mean of those eigenvalues in the static limit, and so needn't be the mean index squared. At 589 nm the three polarisations have indices of 0.00, 2.46 and 2.55, and coefficients 4πk/λ of 143, under 0.01 and under 0.01 per μm. The calculated state has less symmetry than the space group, so the principal polarisations aren't those that the space group singles out, and this spectrum is that of one domain. A figure across c is from ε averaged over that plane. Where the polarisations differ much, a real film or powder can be far from their mean, depending on its grains' size and orientation. For the first polarisation, ε₁ is negative, with next to no ε₂, so no transition absorbs that light and it is reflected. The index, which is the real part of a complex one, is then nearly zero. The coefficient only says how fast the light dies away inside the crystal, and counts as zero in the mean. Strong transitions at lower photon energies push at least one polarisation's ε₁ near or below zero there. Local fields and those transitions' lifetimes would move and weaken that resonance, so the values at this wavelength are only rough.", "Sunlight (AM1.5G) offers 18.2 mA/cm² above the band gap of 1.85 eV, of which a film 500 nm thick on a mirror, with no reflection at its front, absorbs 16.1. With only the radiative loss of a perfect absorber with that gap, a film's efficiency would be 23.1%. That is as uncertain as the absorption near the edge.", "At photon energies where a polarisation has a negative ε₁ and an ε₂ under 0.05, it reflects light and hardly absorbs it, so its k counts as zero in the absorption, the onsets and the efficiency. That holds for a uniform film, and for these smeared lines, which have no far tails. Lines with tails could absorb much of that light, and so could a film of very fine grains, unless all three ε₁ are negative. Counting that k would raise the efficiency from 23.1 to 24.6%. Part of the solar current comes from photon energies at which a polarisation has a negative ε₁, and a flat face would reflect over 90% of its light. Leaving those k out would lower the efficiency from 23.1 to 18.7%.", "The shift exceeds the gap that it corrects, so the strength of the absorption near the edge is uncertain. Where that absorption is strong, the index is uncertain too, even at long wavelengths. In a magnet one shift for all transitions is crude, and those within an ion's own shell, which colour many such crystals, are missing. Its magnetic order, with its orbitals, has less symmetry than the given structure, and so adds to any difference between polarisations. Domains, or warmth, would average that part out. r²SCAN misplaces the f levels of Yb, so the transitions from or to them are unreliable.", "The order of its spins splits polarisations that the given structure makes alike, so the spread of the onsets is unsure, and the birefringence may owe something to that order.", "HSE06 can hold up moments and open a false gap in a compound of a 4d or 5d metal that is really a metal, as many ruthenates and molybdates are."]}, "run_times": {"this_property": ["HSE06 single point with band energies (20 atoms, 32 k-points, bands at 2 k-points, spin-polarised): 32 min on 16 vCPUs (Intel Xeon).", "r²SCAN single point with independent-particle optics, with its SCF unconverged, 3 runs (20 atoms, 500 k-points, spin-polarised): from 5.9 min to 10 min (both of those: 1 k-point for the optics, 53 empty bands) on 16 vCPUs (AMD EPYC), summing to 22 min.", "r²SCAN single point with independent-particle optics (20 atoms, 500 k-points, 84 empty bands, k·p interpolation between the k-points, spin-polarised): 1.8 h on 16 vCPUs (Intel Xeon).", "r²SCAN single point with independent-particle optics (20 atoms, 500 k-points, 1 k-point for the optics, 53 empty bands, spin-polarised): 37 min on 32 vCPUs (Intel Xeon).", "Together these used 62 vCPU-hours."]}}